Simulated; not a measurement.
{"title": "Si₂H₆(g) → Si₂H₅* + H*, at two neighbouring atoms of a step's edge (bare Si and bare Si) on otherwise H-covered Si(001)-2×1 with unrebonded SB steps", "sort": "dissociative adsorption", "process": "epitaxy on Si from the vapour, or its doping, pretreatment or contamination", "equation": "Si₂H₆(g) → Si₂H₅* + H*", "surface": "H-covered Si(001)-2×1 with unrebonded SB steps: a strip of the top layer, three dimers long, that repeats every eight surface spacings. The steps cross its dimer rows, and each atom of their edges keeps a dangling bond. Each dangling bond bears H, except at the reacting site. The site is two neighbouring atoms of a step's edge (Si and Si), which are bare. What it costs to uncover a site isn't counted. In the equation, * marks a group on the surface.", "molecules": ["disilane"], "series": [{"series": "dissociative adsorption, as the face changes (reaction: Si₂H₆(g) → Si₂H₅* + H*; crystal: Si; cover of the other sites: H)", "what_changes": "the face", "here": "(001)-2×1 with unrebonded SB steps, at two neighbouring atoms of a step's edge (bare Si and bare Si)"}, {"series": "dissociative adsorption, as the reaction changes (crystal: Si; face: (001)-2×1 with unrebonded SB steps; cover of the other sites: H; at two neighbouring atoms of a step's edge (bare Si and bare Si))", "what_changes": "the reaction", "here": "Si₂H₆(g) → Si₂H₅* + H*"}], "method": {"slab": "The slab has 7 atomic layers, and was built at the bulk's r²SCAN+rVV10 lattice constants. Its lowest two layers are held, as is the underside's ending of H. The top's reconstruction and cover were chosen, and weren't tested against others. For this record DFT relaxed all but the 128 held atoms of the slab's 302 (Si₂₀₄H₉₈), in a periodic cell of 15.37 by 30.75 Å at 90° (4.73 nm²) that is 27.5 Å high.", "dft": "Plane-wave PAW DFT in our DFT code, with a cutoff of 510 eV (around which the plane waves fade out), the single k-point (0.25, 0.25), Gaussian smearing of 0.02 eV and a dipole correction. Each gas is one molecule in a box, at the same cutoff. Structures were converged on r²SCAN+rVV10's own forces, to 0.03 eV/Å unless a doubt says otherwise, by our optimiser, in which a learned potential only chooses the next point. Each energy is then a single point with a search for lower electronic states, magnetic ones included. The values in HSE06-D3(BJ), rev-vdW-DF2 and RPBE are such single points on r²SCAN+rVV10's structures, and not those methods' own minima or saddles. RPBE has no dispersion term, so can put a state that dispersion binds, as it does a large adsorbed molecule, far too high.", "search": "Paths were searched with the potential PET-MAD (PET-MAD-S 1.6, learned from r²SCAN without spin), with D3(BJ) added. From 2 choices of reacting atoms it relaxed 107 poses with the bonds half made, tried to climb from 16 of them to saddles, and drove the bonds from 10 other starts, and found 9 paths, repeats included. DFT puts this surface lowest with parallel spins on its two bare atoms, but the potential knows no spin and searched on the closed shell's structure, so a radical's route could have been missed. 5 of the lowest paths were then tried in DFT. The record gives one that runs downhill from the gas if there is one, and otherwise the lowest, preferring those without side reactions. Each saddle has a negative curvature in DFT, and was followed down on both sides. A lower path, or another reaction altogether, may exist. Any barrier between the gas and the path's start wasn't searched for in DFT.", "zero_point_terms": "They are harmonic, from the vibrations of 17 atoms at and around the reacting bonds, with all the others held. Each is for r²SCAN+rVV10's own states, and needn't suit a method whose value is between others.", "warnings": "The optimiser's points go through the program's interface for dynamics, which can warn of a trajectory's energy whenever the search jumps to an unrelated structure. A real change of electronic state at a given structure shows against its single point, and is then listed as a doubt."}, "known_errors": ["This sort of step missed our check against measurements. Against 3 measured activation energies of hydrides' and HCl's sticking on Si(001) and Ge(001), with zero-point terms added and the lowest of our mechanisms for each, r²SCAN+rVV10 was off by 0.33 eV on average (98% of their mean size), and too low in each. On the same structures the error was 0.26 eV (77%) in HSE06-D3(BJ), 0.21 eV (62%) in rev-vdW-DF2, 0.19 eV (57%) in RPBE. An apparent activation energy of sticking is only a rough measure of the saddle's energy from the gas.", "In 94 random steps of this kind, a second search with two to four times the tries found a path more than 0.1 eV lower, or one with no barrier, in 6, where barriers averaged 1.0 eV. Six slower ones hadn't ended, and neither search can find a mechanism that wasn't among its routes.", "On our structures, mostly of non-metals, VASP's single points repeated 133 of r²SCAN+rVV10's barriers to 0.008 eV on average (1% of their mean size), and 159 reaction energies to 0.012 eV (1%). A finer k-mesh moved such values by under 0.01 eV on average (under 1%), and by 0.17 eV at most.", "Energies are electronic ones, extrapolated to no smearing, with no zero-point, thermal or entropy terms and no spin–orbit coupling. They hold for this slab and coverage, and the slab's size wasn't varied for this case."], "doubts": ["Some of these results are doubtful; see the notes after them."], "reacting_bonds": {"site_and_mechanism": "Si₂H₅ goes to a surface Si atom and H to the other", "bonds_to_form": ["Si304–Si27", "H305–Si28"], "bonds_to_break": ["Si304–H305"]}, "outcome": "One saddle was found on the path.", "values": [{"quantity": "barrier", "definition": "The energy of the saddle less that of intermediate 1.", "eV": {"r²SCAN+rVV10": 0.2, "HSE06-D3(BJ)": 0.18, "rev-vdW-DF2": 0.05, "RPBE": 0.22}, "agreement": "The slab's 3 methods with dispersion span 0.15 eV, or 75% of r²SCAN+rVV10's value.", "zero_point_term_to_add_eV": {"r²SCAN+rVV10": -0.05}}, {"quantity": "saddle's energy from the gas", "definition": "The energy of the saddle less that of the reactants apart. It's negative where the saddle lies below the gas's level.", "eV": {"r²SCAN+rVV10": -0.18, "HSE06-D3(BJ)": -0.43, "rev-vdW-DF2": -0.34, "RPBE": 0.65}, "agreement": "The slab's 3 methods with dispersion agree on the sign, and span 0.25 eV, or 139% of r²SCAN+rVV10's value. RPBE, without dispersion, has the opposite sign to r²SCAN+rVV10.", "zero_point_term_to_add_eV": {"r²SCAN+rVV10": -0.02}}, {"quantity": "reverse barrier", "definition": "The energy of the saddle less that of the path's end.", "eV": {"r²SCAN+rVV10": 2.28, "HSE06-D3(BJ)": 2.27, "rev-vdW-DF2": 2.12, "RPBE": 2.25}, "agreement": "The slab's 3 methods with dispersion span 0.16 eV, or 7% of r²SCAN+rVV10's value.", "zero_point_term_to_add_eV": {"r²SCAN+rVV10": -0.08}}, {"quantity": "largest rise", "definition": "Each method's own largest rise from one state to a later one, between the reactants and the products, among the states that it calculated. In r²SCAN+rVV10 it's from intermediate 1 to the saddle.", "eV": {"r²SCAN+rVV10": 0.2, "HSE06-D3(BJ)": 0.18, "rev-vdW-DF2": 0.05, "RPBE": 0.65}, "agreement": "The slab's 3 methods with dispersion span 0.15 eV, or 75% of r²SCAN+rVV10's value.", "zero_point_term_to_add_eV": {"r²SCAN+rVV10": -0.05}}, {"quantity": "adsorption energy", "definition": "The energy of intermediate 1 less that of the reactants apart. It's negative where the gas binds, before it reacts. Only places near the reacting sites were searched.", "eV": {"r²SCAN+rVV10": -0.38, "HSE06-D3(BJ)": -0.61, "rev-vdW-DF2": -0.39, "RPBE": 0.42}, "agreement": "The slab's 3 methods with dispersion agree on the sign, and span 0.23 eV, or 61% of r²SCAN+rVV10's value. RPBE, without dispersion, has the opposite sign to r²SCAN+rVV10.", "zero_point_term_to_add_eV": {"r²SCAN+rVV10": 0.03}}, {"quantity": "reaction energy", "definition": "The energy of the path's end less that of the reactants apart. It's negative where the step releases energy. The product is the minimum in which this path ends, and may not be the lowest.", "eV": {"r²SCAN+rVV10": -2.46, "HSE06-D3(BJ)": -2.7, "rev-vdW-DF2": -2.46, "RPBE": -1.6}, "agreement": "The slab's 3 methods with dispersion agree on the sign, and span 0.24 eV, or 10% of r²SCAN+rVV10's value. RPBE, without dispersion, has the same sign as r²SCAN+rVV10.", "zero_point_term_to_add_eV": {"r²SCAN+rVV10": 0.06}}], "rate_constants": {"about": "log₁₀ of rates in s⁻¹ over one saddle at one site, by harmonic transition-state theory. Each takes its method's energies, and r²SCAN+rVV10's quantum vibrations of the atoms that the zero-point terms cover, with those under 50 cm⁻¹ raised to that. The spread is that of the methods with dispersion. It isn't the whole error, since tunnelling, other paths, anharmonic motion and the other atoms' entropy are left out. None is given where a barrier is too low for the theory, or from a molecule that the method binds by under 3kT. They haven't been checked against measurements, and aren't rates of growth or etching.", "tables": [{"of": "From the gas over the saddle. It's for a free site and an ideal gas at 1 Torr, and holds while adsorbed molecules mostly desorb again. None is given where they would mostly fill the site.", "rates": [{"celsius": 400, "log10_per_second": {"r²SCAN+rVV10": 2.9, "HSE06-D3(BJ)": null, "rev-vdW-DF2": 4.1, "RPBE": -3.2}}, {"celsius": 600, "log10_per_second": {"r²SCAN+rVV10": 2.8, "HSE06-D3(BJ)": 4.2, "rev-vdW-DF2": 3.7, "RPBE": -2.0}, "spread_in_decades": 1.4}, {"celsius": 800, "log10_per_second": {"r²SCAN+rVV10": 2.7, "HSE06-D3(BJ)": 3.9, "rev-vdW-DF2": 3.5, "RPBE": -1.2}, "spread_in_decades": 1.2}, {"celsius": 1000, "log10_per_second": {"r²SCAN+rVV10": 2.7, "HSE06-D3(BJ)": 3.7, "rev-vdW-DF2": 3.3, "RPBE": -0.6}, "spread_in_decades": 1.0}]}, {"of": "From intermediate 1 over the saddle. The molecule can desorb instead, so this doesn't rank gases by how readily they react.", "rates": [{"celsius": 400, "log10_per_second": {"r²SCAN+rVV10": 10.8, "HSE06-D3(BJ)": 11.0, "rev-vdW-DF2": null, "RPBE": null}}, {"celsius": 600, "log10_per_second": {"r²SCAN+rVV10": 11.1, "HSE06-D3(BJ)": 11.2, "rev-vdW-DF2": null, "RPBE": null}}, {"celsius": 800, "log10_per_second": {"r²SCAN+rVV10": 11.2, "HSE06-D3(BJ)": 11.3, "rev-vdW-DF2": null, "RPBE": null}}, {"celsius": 1000, "log10_per_second": {"r²SCAN+rVV10": 11.3, "HSE06-D3(BJ)": 11.4, "rev-vdW-DF2": null, "RPBE": null}}]}, {"of": "Backwards from the path's end over the saddle.", "rates": [{"celsius": 400, "log10_per_second": {"r²SCAN+rVV10": -3.3, "HSE06-D3(BJ)": -3.3, "rev-vdW-DF2": -2.2, "RPBE": -3.1}, "spread_in_decades": 1.1}, {"celsius": 600, "log10_per_second": {"r²SCAN+rVV10": 0.5, "HSE06-D3(BJ)": 0.5, "rev-vdW-DF2": 1.4, "RPBE": 0.6}, "spread_in_decades": 0.9}, {"celsius": 800, "log10_per_second": {"r²SCAN+rVV10": 2.9, "HSE06-D3(BJ)": 2.9, "rev-vdW-DF2": 3.6, "RPBE": 3.0}, "spread_in_decades": 0.7}, {"celsius": 1000, "log10_per_second": {"r²SCAN+rVV10": 4.6, "HSE06-D3(BJ)": 4.6, "rev-vdW-DF2": 5.2, "RPBE": 4.7}, "spread_in_decades": 0.6}]}]}, "notes": ["Where two minima follow each other on the path, the saddle between them wasn't located. They can differ in conformation or in bonding.", "HSE06-D3(BJ)'s values are less sure, since the program warned of the saddle (dispersion reference change)."], "states": {"about": "All of these are r²SCAN+rVV10's, unless a key names another method. An atom's number is its place in the cell, and a bonded neighbour is any atom within about 1.3 times the sum of the covalent radii, which at a saddle can be a mere contact. Energies count from the surface before the step, with any arriving gas far away. An imaginary wavenumber is from DFT's curvature along a direction that the optimiser's model gave, so its size is a lower limit. Stiff vibrations are the harmonic ones above 1300 cm⁻¹, of the atoms around the reacting bonds alone. Bader's charges are left out where their basins were doubtful, and on a slab with covalent bonds between like atoms, where their signs can mislead. Löwdin's are on another scale, and are too positive by the electrons that their orbitals miss, as their mean shows. Atoms' moments are Hirshfeld's. A slab's gap and edges are those of the whole thin slab at its k-points, surface states and underside included, so they aren't the material's own. Those points omit Γ, so they can overstate even the slab's gap, and serve only to compare states. Where a molecule has no bound empty level, its LUMO is a state of its box. The dipole is the whole cell's, and is positive where its positive end is on top.", "in_order": [{"state": "the surface before the step", "is": "a minimum", "stiff_vibrations_per_cm": [2158, 2165], "bonded_neighbours_Å": {"Si27": "Si59 2.32, Si3 2.34, Si58 2.35", "Si28": "Si59 2.32, Si4 2.34, Si60 2.35"}, "loewdin_charges_e": {"Si27": 0.01, "Si28": 0.01, "mean of all atoms": 0.04}, "moments_muB": {"cell": -2.0, "Si27": -0.59, "Si28": -0.59}, "gap_eV": {"r²SCAN+rVV10": 1.11, "HSE06-D3(BJ)": 1.45}, "band_edges_from_the_vacuum_eV": {"r²SCAN+rVV10": {"highest_filled": -5.06, "lowest_empty": -3.95}, "HSE06-D3(BJ)": {"highest_filled": -5.25, "lowest_empty": -3.8}}, "dipole_e_Å": 0.43}, {"state": "the arriving gas", "is": "a molecule of Si₂H₆", "lengths_Å": {"Si304–H305": 1.48}, "stiff_vibrations_per_cm": [2209, 2214, 2215, 2216, 2224, 2225], "bonded_neighbours_Å": {"Si304": "H307 1.48, H306 1.48, H305 1.48, Si303 2.34", "H305": "Si304 1.48"}, "loewdin_charges_e": {"Si304": 0.4, "H305": -0.07, "mean of all atoms": 0.05}, "homo_lumo_gap_eV": {"r²SCAN+rVV10": 7.19, "HSE06-D3(BJ)": 7.45}}, {"state": "the path's start", "is": "a minimum", "energy_eV": -0.27, "lengths_Å": {"Si304–Si27": 4.42, "H305–Si28": 3.16, "Si304–H305": 1.49}}, {"state": "intermediate 1", "is": "a minimum", "energy_eV": -0.38, "lengths_Å": {"Si304–Si27": 3.56, "H305–Si28": 3.27, "Si304–H305": 1.49}, "stiff_vibrations_per_cm": [2159, 2165, 2181, 2190, 2193, 2196, 2201, 2219], "bonded_neighbours_Å": {"Si27": "Si59 2.32, Si3 2.34, Si58 2.35", "Si28": "Si59 2.32, Si4 2.34, Si60 2.35", "Si304": "H305 1.49, H306 1.49, H307 1.49, Si303 2.35", "H305": "Si304 1.49"}, "loewdin_charges_e": {"Si27": 0.01, "Si28": 0.01, "Si304": 0.36, "H305": -0.09, "mean of all atoms": 0.04}, "moments_muB": {"cell": -2.0, "Si28": -0.58, "Si27": -0.51}, "gap_eV": {"r²SCAN+rVV10": 1.05, "HSE06-D3(BJ)": 1.38}, "dipole_e_Å": 0.41}, {"state": "the saddle", "is": "a saddle", "energy_eV": -0.18, "lengths_Å": {"Si304–Si27": 3.05, "H305–Si28": 2.17, "Si304–H305": 1.57}, "angles_deg": {"H305–Si304–Si27": 64, "Si304–H305–Si28": 154}, "imaginary_wavenumber_per_cm": 366, "stiff_vibrations_per_cm": [1503, 2156, 2158, 2163, 2164, 2183, 2193, 2220], "bonded_neighbours_Å": {"Si27": "Si59 2.31, Si3 2.34, Si58 2.36", "Si28": "Si59 2.31, Si4 2.35, Si60 2.37", "Si304": "H306 1.49, H307 1.49, H305 1.57, Si303 2.35", "H305": "Si304 1.57"}, "loewdin_charges_e": {"Si27": 0.0, "Si28": 0.01, "Si304": 0.33, "H305": -0.08, "mean of all atoms": 0.04}, "moments_muB": {"cell": 0.0, "Si28": -0.38, "Si27": 0.34}, "gap_eV": {"r²SCAN+rVV10": 1.03, "HSE06-D3(BJ)": 1.33}, "dipole_e_Å": 0.4}, {"state": "the path's end", "is": "a minimum", "energy_eV": -2.46, "lengths_Å": {"Si304–Si27": 2.35, "H305–Si28": 1.5, "Si304–H305": 3.38}, "stiff_vibrations_per_cm": [2143, 2151, 2159, 2164, 2198, 2207, 2216, 2236], "bonded_neighbours_Å": {"Si27": "Si59 2.34, Si3 2.35, Si304 2.35, Si58 2.38", "Si28": "H305 1.50, Si59 2.34, Si60 2.36, Si4 2.36", "Si304": "H307 1.48, H306 1.49, Si303 2.33, Si27 2.35", "H305": "Si28 1.50"}, "loewdin_charges_e": {"Si27": -0.01, "Si28": 0.13, "Si304": 0.25, "H305": -0.05, "mean of all atoms": 0.04}, "gap_eV": {"r²SCAN+rVV10": 1.97, "HSE06-D3(BJ)": 2.43}, "dipole_e_Å": 0.43}]}, "structures": {"about": "Positions in Å of the reacting groups and the atoms that hold them, with the vacuum along +z. The slab is periodic in its plane, so two bonded atoms may be printed a cell apart. The minima and saddles are r²SCAN+rVV10's.", "the path's start": "Si3 8.40 15.39 15.01; Si4 10.81 15.39 15.01; Si27 7.75 13.53 13.74; Si28 11.46 13.53 13.74; Si58 5.76 13.47 12.50; Si59 9.61 13.38 12.35; Si60 13.46 13.48 12.50; Si303 8.76 12.64 18.14; Si304 9.95 11.17 16.76; H305 9.69 11.46 15.33; H306 11.41 11.31 17.01; H307 9.55 9.77 17.05; H308 7.34 12.73 17.72; H309 8.82 12.17 19.54; H310 9.36 14.00 18.08", "the saddle": "Si3 8.41 15.42 14.98; Si4 10.82 15.39 14.98; Si27 7.79 13.55 13.71; Si28 11.41 13.47 13.75; Si58 5.76 13.46 12.52; Si59 9.61 13.40 12.30; Si60 13.44 13.46 12.52; Si303 6.66 11.77 16.22; Si304 9.00 11.97 16.03; H305 9.95 12.28 14.82; H306 9.39 13.04 16.99; H307 9.60 10.69 16.50; H308 6.02 11.16 15.03; H309 6.30 10.96 17.42; H310 6.09 13.14 16.39", "the path's end": "Si3 8.40 15.48 14.96; Si4 10.81 15.42 15.00; Si27 7.80 13.52 13.81; Si28 11.48 13.50 13.78; Si58 5.79 13.45 12.54; Si59 9.62 13.40 12.35; Si60 13.46 13.49 12.49; Si303 6.31 11.53 16.78; Si304 8.27 12.12 15.64; H305 11.49 12.28 14.65; H306 9.09 12.98 16.55; H307 9.13 10.96 15.30; H308 5.44 10.73 15.90; H309 6.60 10.77 18.02; H310 5.60 12.79 17.14"}, "notes_on_the_results": {"doubts": ["The total spin changes between intermediate 1 and the saddle. The crossing between the spin states wasn't calculated, and may lie higher or slow the step.", "The program warned of the electronic state or energy of the saddle (changed order)."]}, "run_times": ["relaxations with the learned potential PET-MAD and D3(BJ) (302 atoms): 51 s on 8 vCPUs (AMD EPYC).", "r²SCAN+rVV10 relaxation in our DFT code, with the learned potential PET-MAD choosing the steps, 2 runs (302 atoms): 612 to 679 s each on 16 vCPUs (AMD EPYC).", "a run of our DFT code that needed more memory (302 atoms): 257 s on 16 vCPUs (AMD EPYC).", "r²SCAN+rVV10 single point in our DFT code, with a search for lower electronic states, 10 runs (302 to 310 atoms): 288 to 874 s each on 32 vCPUs (AMD EPYC, Intel Xeon).", "r²SCAN+rVV10 single point in our DFT code, with a search for lower electronic states (302 atoms): 1,069 s on 16 vCPUs (AMD EPYC).", "search for the step's paths with the learned potential PET-MAD and D3(BJ) (310 atoms): 11,554 s on 16 vCPUs (AMD EPYC).", "r²SCAN+rVV10 relaxation in our DFT code, with the learned potential PET-MAD choosing the steps, 5 runs (302 to 310 atoms): 527 to 736 s each on 32 vCPUs (AMD EPYC, Intel Xeon).", "r²SCAN+rVV10 relaxation of a molecule in our DFT code, with the learned potential PET-MAD choosing the steps (8 atoms): 16 s on 8 vCPUs (AMD EPYC).", "r²SCAN+rVV10 single point of a molecule in our DFT code, with a search for lower electronic states (8 atoms): 25 s on 8 vCPUs (AMD EPYC).", "a run of our DFT code that needed more memory (310 atoms): 7,258 s on 32 vCPUs (Intel Xeon).", "r²SCAN+rVV10 search for saddles and their ends in our DFT code, with the learned potential PET-MAD choosing the steps (310 atoms): 15,730 s on 60 vCPUs (Intel Xeon).", "rev-vdW-DF2 single point of a molecule in our DFT code, with a search for lower electronic states (8 atoms): 11 s on 8 vCPUs (AMD EPYC).", "RPBE single point of a molecule in our DFT code, with a search for lower electronic states (8 atoms): 6 s on 8 vCPUs (AMD EPYC).", "HSE06-D3(BJ) single point of a molecule in our DFT code, with a search for lower electronic states (8 atoms): 13 s on 8 vCPUs (AMD EPYC).", "rev-vdW-DF2 single point in our DFT code, with a search for lower electronic states (302 atoms): 526 s on 32 vCPUs (AMD EPYC).", "RPBE single point in our DFT code, with a search for lower electronic states (302 atoms): 393 s on 32 vCPUs (Intel Xeon).", "HSE06-D3(BJ) single point in our DFT code, with a search for lower electronic states (302 atoms): 43 s on one H200.", "rev-vdW-DF2 single points on 3 structures in our DFT code, with a search for lower electronic states (310 atoms): 1,295 s on 32 vCPUs (AMD EPYC).", "RPBE single points on 3 structures in our DFT code, with a search for lower electronic states (310 atoms): 1,136 s on 32 vCPUs (Intel Xeon).", "HSE06-D3(BJ) single points on 3 structures in our DFT code, with a search for lower electronic states (310 atoms): 148 s on one H200.", "r²SCAN+rVV10 force constants by finite differences in our DFT code (310 atoms): 7,688 s on 16 vCPUs (Intel Xeon).", "r²SCAN+rVV10 force constants by finite differences in our DFT code (8 atoms): 80 s on 8 vCPUs (AMD EPYC).", "r²SCAN+rVV10 force constants by finite differences in our DFT code, 3 runs (302 to 310 atoms): 2,701 to 6,263 s each on 32 vCPUs (AMD EPYC)."]}